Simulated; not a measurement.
{"material": "amorphous SiO₂/largely crystalline HfO₂ with an oxide layer of 75% Nb and 25% Be", "family": "dipole layers between amorphous silica and largely crystalline hafnia", "design": {"dopant": "Nb", "codopant": "Be", "share": 25}, "added_cations_1e14_per_cm2": {"Be": 1.81, "Nb": 5.44}, "method": "Learned potentials made this structure. NEP89 quenched the two films, and PET-MAD relaxed them, and then, with every mass set to 25 u, melted the middle of the stack at 5000 K, held it at 3200 K for 4.5 ps, cooled it to 1400 K in 9 ps and then to 100 K, and relaxed it. r²SCAN at 500 eV (PAW, Γ point, dipole correction) then relaxed it for up to 12 steps, towards 0.12 eV/Å. Atoms tagged 0 stayed where the potentials put them, and those tagged 2 moved as one body. The undoped stacks' and crystalline oxides' values were calculated beforehand in the DFT code, with the same PAW files. A threshold shift is the vacuum step of a blank, which is the same stack with a layer of HfO₂, less this stack's.", "check_against_measurements": "This method missed its check: for six elements, differences between mean shifts were 0.32 V off, where 0.25 was allowed and predicting no change gives 0.44. That supports a large change's direction, and not its size. The other quantities are unchecked. No measured shift was compared for Be. No measured shift was compared for Nb.", "limits": "There is no silicon channel, gate metal or fixed charge, and the layer was put at the interface by hand. The potentials have no explicit long-range electrostatics. PET-MAD's energies favour large dipoles more than r²SCAN's do, so it probably exaggerates differences between layers. The slab's free faces can set its gap. The melt's height is fixed by an assumed volume for each oxide, which the added thickness mostly repeats.", "note": "This is one small glass. Its step scatters from glass to glass by 0.6 to 1.2 V, depending on the layer, so only the mean of many is a prediction. A state's shares are as the DFT code divides it among the atoms, and another division would give other shares.", "zero_of_the_shifts": "The blank only adds HfO₂ to HfO₂, which should shift nothing, yet its vacuum step lies 0.26 ± 0.05 V from that of the stack with no layer, for an unknown cause. So the zero of these shifts is unsure by about that much, and those from the blank were mostly more negative than the measured ones. This layer's mean shift is negative from the blank and positive from the stack with no layer, so the calculation doesn't show which way it moves a threshold.", "threshold_shift_of_all_cells_V": {"mean": -0.161, "standard_error": 0.064, "cells": 128, "mean_from_the_stack_with_no_layer": 0.104}, "r2SCAN": {"vacuum_step_hafnia_less_silica_eV": -1.102, "slab_gap_eV": 3.418, "highest_filled_state_shares": {"Si": 0.0, "O": 0.95, "Hf": 0.05, "Nb": 0.0, "Be": 0.0}, "lowest_empty_state_shares": {"Si": 0.03, "O": 0.33, "Hf": 0.01, "Nb": 0.64, "Be": 0.0}, "threshold_shift_V": -0.139, "largest_force_left_eV_per_angstrom": 0.472, "dopants": {"Be": {"effective_coordination_number": 3.36, "oxygen_bond_angstrom": 1.609, "share_of_its_oxygens_on_Si": 0.14, "share_of_its_oxygens_on_Hf": 0.86}, "Nb": {"effective_coordination_number": 4.56, "oxygen_bond_angstrom": 1.904, "share_of_its_oxygens_on_Si": 0.46, "share_of_its_oxygens_on_Hf": 0.54}}, "Si_O_Si_bridges": 40, "oxygens_on_one_Si": 16, "O_O_bonds": 0}, "structure_from_the_learned_potentials": {"cell_angstrom": [10.5, 10.5, 29.0], "elements": "Si Si O O O O Si Si O Si Si Si O O Si O O O O O Si Si Si O Si Si O O Si Si O Si O O O O O Si Si O O O O O O O O O O O Si O Si O O O Si O O O Si O O O O O O O O Si Si O O O O O Hf Hf Hf O O O Hf O O O O O Hf O Hf O Hf O O O O Hf O O Hf O Hf Hf Hf O O Hf Hf O Hf O O O O O Hf O O O O O Hf Hf Hf O Hf O Hf O O O O O O Hf O O O O O Hf O Hf O O O O O Nb O O Nb O O Nb Nb O O O O O O O Nb Be O Be Nb", "tags": "1110111010001000001010101001111100010000111001100100101001011110011001011121111112121222212121211222122211121122221211122121211222111122222211211111111111111111111111111", "positions_angstrom": [[4.261, 1.911, 11.623], [8.096, 1.061, 9.066], [1.731, 3.236, 10.534], [2.651, 1.291, 7.087], [3.597, 0.871, 10.59], [9.716, 10.129, 12.67], [4.327, 8.504, 12.595], [8.625, 1.405, 5.978], [7.479, 0.576, 13.843], [2.862, 2.906, 7.018], [1.826, 6.92, 8.37], [10.411, 3.842, 5.928], [5.568, 9.389, 13.098], [6.499, 3.457, 7.251], [7.624, 4.631, 7.295], [4.256, 3.054, 6.096], [7.015, 5.874, 6.471], [8.949, 10.359, 5.555], [3.688, 7.9, 13.986], [7.37, 8.236, 5.429], [10.156, 0.55, 11.406], [3.783, 0.12, 7.125], [2.546, 4.39, 9.753], [3.461, 9.398, 6.094], [8.853, 10.261, 14.068], [7.291, 8.768, 8.636], [8.755, 1.414, 7.621], [7.781, 4.138, 11.626], [0.352, 3.43, 11.332], [8.179, 3.869, 10.04], [9.713, 0.583, 15.172], [4.897, 4.752, 11.262], [2.096, 7.242, 5.224], [6.136, 8.044, 7.746], [7.091, 1.838, 5.492], [5.375, 4.928, 12.791], [9.135, 4.276, 6.841], [0.604, 6.722, 5.712], [6.324, 7.329, 6.282], [3.176, 3.6, 8.476], [4.823, 3.202, 10.817], [10.408, 2.029, 12.019], [7.512, 2.442, 9.664], [7.843, 4.937, 8.859], [9.776, 2.42, 5.346], [7.324, 7.982, 10.041], [1.628, 5.6, 9.268], [1.421, 3.504, 6.511], [3.222, 7.095, 7.547], [9.787, 3.799, 10.168], [3.409, 7.758, 6.069], [8.639, 8.682, 7.676], [6.377, 7.083, 10.987], [4.869, 7.239, 5.56], [1.772, 8.243, 9.322], [10.0, 7.893, 5.447], [8.78, 8.806, 6.028], [5.684, 1.286, 12.116], [7.026, 10.352, 8.883], [0.28, 8.073, 15.721], [0.232, 5.67, 13.591], [4.918, 7.726, 11.321], [7.166, 6.879, 12.388], [5.224, 0.85, 6.9], [3.758, 9.966, 8.586], [0.542, 4.548, 12.469], [3.426, 5.229, 10.836], [0.204, 5.249, 5.091], [0.657, 6.54, 7.329], [5.941, 0.424, 13.423], [5.748, 2.313, 6.379], [9.108, 0.515, 10.198], [3.834, 2.644, 19.445], [6.288, 9.563, 20.326], [7.984, 2.463, 23.904], [3.237, 0.582, 17.102], [7.734, 6.0, 18.466], [5.026, 4.229, 19.766], [5.168, 7.749, 19.72], [3.814, 5.94, 19.628], [1.801, 0.133, 14.408], [2.734, 5.967, 23.897], [0.092, 7.779, 19.774], [10.426, 2.466, 23.846], [5.318, 2.615, 16.571], [7.986, 5.961, 23.899], [2.727, 9.466, 23.901], [10.379, 7.718, 21.89], [9.13, 7.714, 23.476], [7.961, 6.312, 16.442], [6.543, 9.462, 22.376], [6.228, 2.512, 20.296], [9.131, 0.712, 23.478], [1.014, 5.888, 20.258], [7.657, 4.209, 22.087], [8.972, 4.564, 19.099], [9.212, 9.305, 19.943], [3.878, 0.714, 23.476], [5.13, 0.713, 21.892], [7.659, 0.71, 22.09], [0.835, 1.047, 16.151], [5.13, 7.712, 21.89], [3.878, 7.715, 23.473], [3.88, 4.215, 23.478], [10.39, 0.587, 19.722], [6.812, 7.856, 18.579], [3.858, 9.66, 19.652], [1.294, 5.967, 22.37], [7.645, 9.9, 18.808], [9.464, 7.162, 18.277], [6.544, 5.961, 22.375], [7.658, 7.714, 22.088], [5.13, 4.213, 21.893], [10.381, 0.714, 21.89], [1.234, 9.48, 20.195], [10.426, 5.966, 23.843], [1.695, 8.594, 14.363], [0.815, 5.131, 15.056], [5.66, 9.45, 15.985], [2.408, 7.718, 22.082], [2.409, 0.717, 22.085], [1.749, 7.523, 18.587], [6.543, 2.46, 22.376], [5.568, 4.546, 16.078], [1.291, 9.467, 22.371], [2.687, 8.65, 16.137], [4.875, 1.01, 19.86], [10.422, 9.467, 23.846], [1.294, 2.466, 22.373], [2.732, 2.466, 23.902], [6.398, 5.966, 20.238], [8.457, 9.387, 17.061], [0.815, 10.492, 17.893], [2.027, 2.466, 15.194], [5.168, 9.462, 23.844], [9.131, 4.211, 23.474], [5.174, 2.462, 23.85], [5.176, 5.966, 23.849], [7.979, 9.463, 23.909], [2.408, 4.216, 22.087], [1.688, 4.884, 18.093], [0.295, 4.119, 19.447], [10.38, 4.212, 21.888], [2.512, 9.298, 18.241], [1.005, 0.039, 10.661], [9.118, 5.678, 13.753], [4.913, 0.923, 14.575], [5.934, 5.65, 10.36], [0.904, 7.089, 13.275], [7.362, 5.123, 13.154], [6.068, 4.772, 17.994], [8.711, 1.097, 18.936], [4.556, 8.012, 15.977], [8.486, 8.734, 14.51], [6.972, 4.179, 14.715], [2.627, 9.803, 10.152], [4.949, 0.847, 16.486], [0.569, 2.794, 17.219], [3.533, 4.61, 16.091], [2.965, 9.141, 11.967], [5.924, 0.508, 18.146], [0.854, 2.355, 20.184], [3.223, 2.135, 12.811], [5.457, 6.497, 15.52], [1.771, 4.098, 16.276], [2.51, 1.539, 13.974], [4.266, 7.916, 17.847], [2.321, 6.089, 19.05], [8.98, 7.89, 16.17]]}, "structure_after_r2SCAN": {"cell_angstrom": [10.5, 10.5, 29.0], "elements": "Si Si O O O O Si Si O Si Si Si O O Si O O O O O Si Si Si O Si Si O O Si Si O Si O O O O O Si Si O O O O O O O O O O O Si O Si O O O Si O O O Si O O O O O O O O Si Si O O O O O Hf Hf Hf O O O Hf O O O O O Hf O Hf O Hf O O O O Hf O O Hf O Hf Hf Hf O O Hf Hf O Hf O O O O O Hf O O O O O Hf Hf Hf O Hf O Hf O O O O O O Hf O O O O O Hf O Hf O O O O O Nb O O Nb O O Nb Nb O O O O O O O Nb Be O Be Nb", "tags": "1110111010001000001010101001111100010000111001100100101001011110011001011121111112121222212121211222122211121122221211122121211222111122222211211111111111111111111111111", "positions_angstrom": [[4.454, 1.8, 11.685], [8.136, 1.034, 9.071], [1.794, 3.182, 10.515], [2.651, 1.291, 7.087], [3.931, 0.605, 10.738], [9.822, 10.101, 12.579], [4.468, 8.416, 12.465], [8.625, 1.405, 5.978], [7.595, 0.325, 13.946], [2.862, 2.906, 7.018], [1.826, 6.92, 8.37], [10.411, 3.842, 5.928], [5.738, 9.348, 12.753], [6.499, 3.457, 7.251], [7.624, 4.631, 7.295], [4.256, 3.054, 6.096], [7.015, 5.874, 6.471], [8.949, 10.359, 5.555], [4.071, 7.718, 13.889], [7.37, 8.236, 5.429], [10.246, 0.525, 11.329], [3.783, 0.12, 7.125], [2.594, 4.373, 9.775], [3.461, 9.398, 6.094], [9.059, 10.127, 14.036], [7.291, 8.768, 8.636], [8.755, 1.414, 7.621], [7.972, 4.258, 11.588], [0.395, 3.401, 11.259], [8.277, 3.88, 10.015], [9.862, 0.532, 15.114], [4.986, 4.618, 11.271], [2.096, 7.242, 5.224], [6.136, 8.044, 7.746], [7.091, 1.838, 5.492], [5.545, 4.757, 12.773], [9.135, 4.276, 6.841], [0.604, 6.722, 5.712], [6.324, 7.329, 6.282], [3.176, 3.6, 8.476], [4.878, 3.078, 10.784], [10.382, 2.018, 11.92], [7.621, 2.423, 9.724], [7.843, 4.937, 8.859], [9.776, 2.42, 5.346], [7.37, 7.919, 9.999], [1.705, 5.616, 9.303], [1.421, 3.504, 6.511], [3.222, 7.095, 7.547], [9.888, 3.807, 10.051], [3.409, 7.758, 6.069], [8.639, 8.682, 7.676], [6.385, 7.018, 10.907], [4.869, 7.239, 5.56], [1.786, 8.238, 9.342], [10.0, 7.893, 5.447], [8.78, 8.806, 6.028], [5.928, 1.404, 12.267], [7.026, 10.352, 8.883], [0.758, 7.859, 15.734], [0.422, 5.601, 13.558], [4.899, 7.699, 11.087], [7.087, 6.886, 12.364], [5.224, 0.85, 6.9], [3.758, 9.966, 8.586], [0.603, 4.5, 12.396], [3.503, 5.119, 10.897], [0.204, 5.249, 5.091], [0.657, 6.54, 7.329], [6.088, 0.29, 13.391], [5.748, 2.313, 6.379], [9.225, 0.419, 10.095], [4.398, 2.37, 19.372], [6.866, 9.305, 20.223], [8.563, 2.17, 23.789], [4.02, 0.349, 17.436], [8.252, 5.723, 18.376], [5.582, 3.937, 19.676], [5.697, 7.475, 19.605], [4.37, 5.663, 19.536], [1.988, -0.023, 14.508], [3.313, 5.675, 23.783], [0.649, 7.467, 19.652], [11.004, 2.173, 23.732], [5.793, 2.376, 16.359], [8.565, 5.669, 23.784], [3.306, 9.174, 23.787], [10.958, 7.426, 21.776], [9.709, 7.422, 23.362], [8.423, 6.066, 16.365], [7.122, 9.17, 22.262], [6.791, 2.207, 20.174], [9.71, 0.419, 23.364], [1.579, 5.583, 20.127], [8.235, 3.917, 21.973], [9.5, 4.326, 19.043], [9.814, 9.038, 19.863], [4.456, 0.421, 23.362], [5.708, 0.42, 21.778], [8.238, 0.418, 21.976], [0.953, 0.962, 16.151], [5.709, 7.419, 21.775], [4.456, 7.423, 23.359], [4.459, 3.922, 23.364], [10.987, 0.306, 19.635], [7.35, 7.594, 18.496], [4.459, 9.276, 19.583], [1.873, 5.675, 22.256], [8.244, 9.624, 18.744], [9.971, 6.902, 18.179], [7.123, 5.669, 22.261], [8.236, 7.421, 21.974], [5.708, 3.92, 21.779], [10.96, 0.421, 21.776], [1.823, 9.191, 20.045], [11.005, 5.674, 23.729], [2.084, 8.448, 14.334], [1.057, 4.951, 14.974], [6.193, 9.19, 15.864], [2.986, 7.425, 21.968], [2.988, 0.424, 21.971], [2.296, 7.239, 18.465], [7.122, 2.167, 22.262], [5.958, 4.338, 15.985], [1.87, 9.175, 22.257], [3.218, 8.535, 16.049], [5.442, 0.709, 19.728], [11.0, 9.175, 23.732], [1.873, 2.173, 22.259], [3.311, 2.174, 23.788], [6.968, 5.663, 20.127], [8.968, 9.139, 16.967], [1.406, 10.322, 17.746], [2.346, 2.239, 15.296], [5.747, 9.17, 23.73], [9.71, 3.918, 23.36], [5.753, 2.17, 23.736], [5.755, 5.674, 23.735], [8.558, 9.17, 23.795], [2.987, 3.923, 21.973], [2.257, 4.659, 17.967], [0.826, 3.801, 19.248], [10.959, 3.919, 21.774], [3.06, 9.031, 18.164], [1.176, 0.101, 10.656], [9.302, 5.762, 13.72], [4.962, 0.538, 14.558], [5.965, 5.556, 10.345], [1.193, 6.973, 13.267], [7.51, 5.162, 13.148], [6.562, 4.506, 17.867], [9.362, 0.821, 18.759], [5.048, 7.784, 15.826], [8.923, 8.555, 14.437], [7.308, 3.986, 14.582], [2.736, 9.728, 10.203], [5.529, 0.574, 16.458], [0.861, 2.743, 17.242], [3.904, 4.432, 15.868], [2.997, 9.022, 12.077], [6.617, 0.302, 18.059], [1.425, 2.08, 20.072], [3.372, 1.986, 12.841], [5.913, 6.255, 15.275], [2.144, 3.976, 16.162], [2.843, 1.308, 14.075], [4.806, 7.592, 17.686], [2.869, 5.821, 18.979], [9.436, 7.639, 16.06]]}, "run_times": ["melt and quench of 2 cells with the learned potential PET-MAD, 64 runs (169 atoms): 3,645 to 6,798 s each on 4 vCPUs (AMD EPYC).", "r²SCAN relaxation, 128 runs (169 atoms): 113 to 1,267 s each on 16 vCPUs (AMD EPYC, Intel Xeon).", "HSE06 single point, 4 runs (169 atoms): 490 to 841 s each on 16 vCPUs (AMD EPYC, Intel Xeon)."]}